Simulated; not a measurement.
{"formula": "SeO2", "space_group": "Pmc2_1", "property": "dielectric response", "method": {"name": "r²SCAN perturbation theory for the field, and r²SCAN+rVV10 finite displacements for the vibrations, at 0 K", "program": "dft", "known_error": "In our tests against measurements, in r²SCAN, electronic permittivities of main-group and closed-shell compounds were typically 4% too high (65 crystals), and static ones under 20 were 4% off (85, mostly measured at room temperature)."}, "notes": ["The indices and the reflectance, at normal incidence, hold well below the gap and above the vibrations, and the polarisability is by Clausius and Mossotti's relation. A single permittivity is a mean over directions, and the single index and the reflectance follow from the mean electronic permittivity. The principal indices are listed lowest first, and the birefringence is their spread.", "Tensors have x along a and y in the plane of a and b, and a Born tensor is that of the atom at its site's listed position, with a row for each direction of the field. An element's sites are numbered in the structure's order.", "The listed frequencies are harmonic, at Γ and transverse, with each degenerate set given once. Stability away from Γ wasn't calculated.", "The static permittivity is for a cell that keeps its shape, so it leaves out any part from a piezoelectric strain.", "The remaining notes are on the crystal's structure and ground state.", "A crystal with this formula and space group has been made, but this one began from another, predicted structure, and needn't have the same arrangement of atoms.", "The gap in r²SCAN+rVV10 is typically 20 to 30% too narrow, by our tests."], "caution": "The crystal's structure or ground state is in some doubt; see the notes after the results.", "values": {"static_permittivity": 10.2, "electronic_permittivity": 3.98, "ionic_permittivity": 6.27, "refractive_index": 1.99, "principal_refractive_indices": [1.83, 1.975, 2.165], "birefringence": 0.335, "reflectance_below_the_gap": 0.11, "electronic_polarisability_Å3_per_formula_unit": 4.96, "static_permittivity_tensor": [[18.0, 0, 0], [0, 6.99, 0], [0, 0, 5.77]], "electronic_permittivity_tensor": [[4.69, 0, 0], [0, 3.9, 0], [0, 0, 3.35]], "born_charges_e": [{"site": "Se1", "mean": 3.55, "tensor": [[4.43, 0, 0], [0, 3.5, 0.9], [0, 0.35, 2.72]]}, {"site": "Se2", "mean": 3.52, "tensor": [[4.44, 0, 0], [0, 3.52, 0.75], [0, 0.45, 2.61]]}, {"site": "Se3", "mean": 3.5, "tensor": [[4.49, 0, 0], [0, 3.49, 0.03], [0, -1.1, 2.51]]}, {"site": "Se4", "mean": 3.48, "tensor": [[4.36, 0, 0], [0, 3.35, -0.05], [0, 1.23, 2.72]]}, {"site": "O1", "mean": -1.64, "tensor": [[-1.42, 0, 0], [0, -2.63, 0.7], [0, -0.1, -0.86]]}, {"site": "O2", "mean": -1.62, "tensor": [[-1.33, 0, 0], [0, -2.69, -0.54], [0, 0.18, -0.82]]}, {"site": "O3", "mean": -1.62, "tensor": [[-1.44, 0, 0], [0, -1.09, 0.67], [0, 0.14, -2.32]]}, {"site": "O4", "mean": -1.67, "tensor": [[-1.41, 0, 0], [0, -1.21, 0.77], [0, 0.48, -2.38]]}, {"site": "O5", "mean": -1.88, "tensor": [[-3.02, -1.56, -0.83], [-1.08, -1.53, -0.3], [-0.62, -0.47, -1.08]]}, {"site": "O6", "mean": -1.88, "tensor": [[-3.04, -1.56, -0.77], [-1.07, -1.59, -0.34], [-0.56, -0.49, -1.02]]}], "infrared_active_frequencies_cm-1": [33, 37, 45, 52, 68, 79, 107, 118, 122, 125, 138, 145, 150, 152, 170, 176, 176, 187, 193, 245, 260, 263, 267, 267, 270, 273, 275, 289, 302, 303, 308, 344, 345, 353, 355, 493, 509, 512, 521, 575, 591, 592, 594, 694, 706, 714, 717, 891, 913, 916, 919, 921, 932, 933, 934], "permittivity_that_each_adds": [0.1, 0.0, 0.02, 0.03, 0.0, 0.0, 0.0, 0.12, 0.03, 0.02, 0.01, 0.0, 0.6, 0.0, 0.04, 0.02, 0.14, 0.0, 0.0, 0.25, 0.83, 1.61, 0.01, 0.06, 0.16, 0.06, 0.1, 0.01, 0.06, 0.31, 0.0, 0.0, 0.0, 0.01, 0.0, 0.41, 0.56, 0.01, 0.0, 0.1, 0.05, 0.0, 0.03, 0.1, 0.0, 0.21, 0.06, 0.05, 0.02, 0.02, 0.0, 0.01, 0.0, 0.0, 0.02], "other_optical_frequencies_cm-1": [32, 36, 122, 145, 188, 192, 244, 257, 277, 279, 494, 510, 515, 517], "highest_polar_longitudinal_frequency_cm-1": 958}, "measured": ["Measured on SeO2 (P42/mbc): refractive index 1.76 (at 589 nm).", "Measured on SeO2 (P42/mbc): size of the birefringence 0.03 (at 589 nm)."], "structure": {"cell": {"a": 5.081, "b": 4.496, "c": 14.603}, "sites": [["Se", "2a", 0, -0.0423, 0], ["Se", "2a", 0, 0.5254, 0.2521], ["Se", "2b", 0.5, 0.0875, 0.8103], ["Se", "2b", 0.5, 0.335, 0.0629], ["O", "2a", 0, 0.1737, 0.2781], ["O", "2a", 0, 0.3976, 0.52], ["O", "2b", 0.5, -0.0574, 0.9124], ["O", "2b", 0.5, 0.5252, 0.6658], ["O", "4c", 0.249, 0.0593, 0.0831], ["O", "4c", 0.2502, 0.6367, 0.3327]], "relaxed_in": "r²SCAN+rVV10", "starting_structure": "a calculated one from the Alexandria database"}, "ground_state": {"method": "r²SCAN+rVV10", "program": "dft", "energy_above_hull_meV_per_atom": 0, "magnetic_order": "none"}, "notes_on_the_results": {"notes": ["Of the 6.27 that the ions add to the mean permittivity, 1.61 comes from the vibration at 263 cm⁻¹ (kinetic energy 84% O and 16% Se), 0.83 from that at 260 cm⁻¹ (91% O) and 0.60 from that at 150 cm⁻¹ (98% O). The lowest vibration that adds 0.1 or more is at 33 cm⁻¹ (73% Se and 27% O), and adds 0.10. The polar vibrations' mean frequency, weighted by what each adds and taken over inverse squares, is 170 cm⁻¹.", "The lowest optical vibration's kinetic energy is 74% Se and 26% O, and the highest one's 85% O and 15% Se.", "The remaining notes are on the crystal's structure and ground state.", "The crystal's relaxation moved far from the starting structure."]}, "run_times": {"this_property": ["r²SCAN+rVV10 finite-difference Γ-point phonons with their ground state (24 atoms, 32 k-points): 5.4 min on 16 vCPUs (Intel Xeon).", "r²SCAN DFPT permittivity and Born charges with their ground state (24 atoms, 32 k-points, further k-points of its own for the field's response): 15 s on 16 vCPUs (AMD EPYC).", "Together these used 90 vCPU-minutes."]}}